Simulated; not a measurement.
{"formula": "CdZnSe2", "space_group": "I-42d", "property": "point defect", "of": {"defect": "interstitial Se"}, "method": {"name": "HSE06 supercell at one k-point, with the atoms held where r²SCAN+rVV10 left them after a search in PBEsol, and corrected for its size", "program": "VASP 6.6.1, with our DFT code for the band gap and the permittivities, and pydefect 0.10.1 for the correction", "known_error": "This sort of defect wasn't checked systematically, but donors' levels deeper than 0.1 eV were 0.3 eV from measured ones on average, and anion vacancies' 0.5 eV."}, "notes": ["Charges from +2 to −2 were calculated, in a supercell of 48 atoms whose images lie 11.0 Å apart. There, at one mean-value k-point, away from Γ, VASP relaxed 16 defect structures with PBEsol, and then, with r²SCAN+rVV10, the best at each charge that the defect held. A relaxation stops, often at its first step in the second functional, once it is predicted to gain under 4 meV more in the first or 8 meV in the second, and that gain is counted. One that runs out of steps may have up to 50 meV left. The size correction (after Kumagai and Oba) uses a static permittivity of 9.7.", "Each charge's spin was chosen at a k-point that splits degenerate levels, and in PBEsol unless another came close there, so a higher one may be the true one. Only its likeliest places were calculated, so a lower one may have been missed. Only the nearest neighbours are listed, so longer bonds may be left out.", "The remaining notes are on the crystal's structure and ground state.", "The gap in r²SCAN+rVV10 is typically 20 to 30% too narrow, by our tests."], "caution": "Some of these results are doubtful; see the notes after them.", "values": {"host_band_gap_eV": 1.9, "stable_charges": [2, 1, 0], "transition_levels": [{"charges": "+2/+1", "above_valence_band_eV": 0.28, "below_conduction_band_eV": 1.63}, {"charges": "+1/0", "above_valence_band_eV": 0.4, "below_conduction_band_eV": 1.51}]}, "structure": {"cell": {"a": 5.895, "c": 11.604}, "sites": [["Cd", "4a", 0, 0, 0], ["Zn", "4b", 0, 0, 0.5], ["Se", "8d", 0.278, 0.25, 0.125]], "relaxed_in": "r²SCAN+rVV10", "starting_structure": "a calculated one from the Alexandria database"}, "ground_state": {"method": "r²SCAN+rVV10", "program": "our DFT code", "energy_above_hull_meV_per_atom": 4, "magnetic_order": "none"}, "notes_on_the_results": {"notes": ["VASP then ran HSE06 on three of the defect's structures and on the perfect cell, with the atoms held. Those are the states that were stable in r²SCAN or might become so, and the hybrid hasn't tested any other charge. The valence-band top is the perfect cell's highest level, moved by r²SCAN's step from its k-point to the true top, and the gap of 1.9 eV is HSE06's by our DFT code.", "As the Fermi level rises through the gap, the defect's charge goes from +2 to +1, then 0. (+2/+1) lies 0.28 eV above the valence-band top and 1.63 eV below the conduction-band bottom. (+1/0) lies 0.40 eV above the valence-band top and 1.51 eV below the conduction-band bottom. No negative state was found to be stable in the gap.", "Counting from the valence-band top, the study from r²SCAN+rVV10's energies, in the same gap, has (+2/+1) at 0.15 eV; (+1/0) at 0.37 eV.", "At a charge of 0, it has 1 Zn at 2.36 Å, 1 Se at 2.42 Å and 2 Cd at 2.80 to 2.89 Å, and one Se atom has moved 1.3 Å away from it. At a charge of +1, with one unpaired electron and 77% of the atoms' spin on two Se, it has 1 Se at 2.33 Å and 1 Zn at 2.42 Å, and one Se atom has moved 1.3 Å away from it. At a charge of +2, it has 2 Se at 2.43 Å and 1 Cd at 2.70 Å, and one Cd atom has moved 1.7 Å away from it.", "That near the valence-band top, and at so high a charge, (+2/+1) may not lie in the gap at all, given the error of the correction for the cell's size.", "The charge +1 is stable by only 0.06 eV, which is within this method's error, so it may not be stable at all."]}, "run_times": {"this_property": ["Our DFT code, r²SCAN single point, 2 runs (8 atoms): 6 s (75 k-points) and 8 s (200 k-points) on 4 vCPUs (AMD EPYC).", "Our DFT code, r²SCAN single point with band energies, 3 runs (8 atoms): from 6 s (75 k-points, bands at 3 k-points) to 10 s (5×5×5 k-mesh, bands at 4 k-points) on 4 vCPUs (AMD EPYC), summing to 26 s.", "Our DFT code, HSE06 single point (8 atoms, 75 k-points): 26 s on 16 vCPUs (AMD EPYC).", "Our DFT code, r²SCAN DFPT Γ-point phonons, permittivity and Born charges with their ground state (8 atoms, 147 k-points, further k-points of its own for the field's response): 54 s on 16 vCPUs (AMD EPYC).", "pydefect, finite-size charge corrections, 17 runs: 2 to 3 s each on 4 vCPUs (AMD EPYC), summing to 38 s.", "Its runs, timed or not, include those on the perfect crystal, and the semilocal search for the defect's structures."]}}